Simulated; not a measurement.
{"formula": "C23H19N3S2", "space_group": "C2", "property": "electric field gradients and quadrupole couplings", "method": {"name": "r²SCAN+rVV10", "program": "dft", "known_error": "In our tests on 74 crystals, 83 quadrupole couplings of various elements lay typically 10% from the measured ones, and within 25% four times in five, though small ones can be far off."}, "notes": ["The gradients are for atoms at rest. Vzz is the tensor's principal value of largest size. A coupling is the size of eQVzz/h, for the isotope's tabulated quadrupole moment Q (Stone, IAEA, INDC(NDS)-0833, 2021). A site's number counts its element's sites in the structure's order.", "Our tests had no ²H, and no ¹⁴N in a molecule. Where water or a CH₃, NH₃ or NH₄ group turns, a measured coupling is an average, and can be far smaller.", "The remaining notes are on the crystal's structure and ground state.", "In a crystal of molecules, the gap in r²SCAN+rVV10 was typically 35 to 45% narrower than by G₀W₀ in our tests."], "values": {"sites": {"C1": {"Vzz_1e21_V_per_m2": 3.79, "asymmetry": 0.01}, "C2": {"Vzz_1e21_V_per_m2": 2.37, "asymmetry": 0.52}, "C3": {"Vzz_1e21_V_per_m2": 3.23, "asymmetry": 0.12}, "C4": {"Vzz_1e21_V_per_m2": -2.76, "asymmetry": 0.67}, "C5": {"Vzz_1e21_V_per_m2": 2.76, "asymmetry": 0.39}, "C6": {"Vzz_1e21_V_per_m2": 2.11, "asymmetry": 0.47}, "C7": {"Vzz_1e21_V_per_m2": 2.87, "asymmetry": 0.2}, "C8": {"Vzz_1e21_V_per_m2": 2.55, "asymmetry": 0.6}, "C9": {"Vzz_1e21_V_per_m2": 3.06, "asymmetry": 0.08}, "C10": {"Vzz_1e21_V_per_m2": 2.87, "asymmetry": 0.09}, "C11": {"Vzz_1e21_V_per_m2": 3.07, "asymmetry": 0.08}, "C12": {"Vzz_1e21_V_per_m2": 2.92, "asymmetry": 0.08}, "H1": {"Vzz_1e21_V_per_m2": 2.82, "asymmetry": 0.03, "isotope": "2H", "quadrupole_coupling_size_MHz": 0.195, "highest_NQR_line_MHz": 0.148}, "H2": {"Vzz_1e21_V_per_m2": 2.87, "asymmetry": 0.03, "isotope": "2H", "quadrupole_coupling_size_MHz": 0.198, "highest_NQR_line_MHz": 0.15}, "H3": {"Vzz_1e21_V_per_m2": 2.71, "asymmetry": 0.03, "isotope": "2H", "quadrupole_coupling_size_MHz": 0.187, "highest_NQR_line_MHz": 0.142}, "H4": {"Vzz_1e21_V_per_m2": 2.66, "asymmetry": 0.03, "isotope": "2H", "quadrupole_coupling_size_MHz": 0.184, "highest_NQR_line_MHz": 0.139}, "H5": {"Vzz_1e21_V_per_m2": 2.77, "asymmetry": 0.02, "isotope": "2H", "quadrupole_coupling_size_MHz": 0.191, "highest_NQR_line_MHz": 0.144}, "H6": {"Vzz_1e21_V_per_m2": 2.93, "asymmetry": 0.06, "isotope": "2H", "quadrupole_coupling_size_MHz": 0.202, "highest_NQR_line_MHz": 0.155}, "H7": {"Vzz_1e21_V_per_m2": 2.79, "asymmetry": 0.05, "isotope": "2H", "quadrupole_coupling_size_MHz": 0.193, "highest_NQR_line_MHz": 0.147}, "H8": {"Vzz_1e21_V_per_m2": 2.9, "asymmetry": 0.06, "isotope": "2H", "quadrupole_coupling_size_MHz": 0.201, "highest_NQR_line_MHz": 0.153}, "H9": {"Vzz_1e21_V_per_m2": 2.88, "asymmetry": 0.06, "isotope": "2H", "quadrupole_coupling_size_MHz": 0.199, "highest_NQR_line_MHz": 0.153}, "H10": {"Vzz_1e21_V_per_m2": 2.81, "asymmetry": 0.07, "isotope": "2H", "quadrupole_coupling_size_MHz": 0.194, "highest_NQR_line_MHz": 0.149}, "N1": {"Vzz_1e21_V_per_m2": -9.28, "asymmetry": 0.27, "Vzz_axis": "along b", "isotope": "14N", "quadrupole_coupling_size_MHz": 4.59, "highest_NQR_line_MHz": 3.75}, "N2": {"Vzz_1e21_V_per_m2": -7.28, "asymmetry": 0.13, "Vzz_axis": "at 51° to its shortest bond (to C)", "isotope": "14N", "quadrupole_coupling_size_MHz": 3.6, "highest_NQR_line_MHz": 2.82}, "S": {"Vzz_1e21_V_per_m2": -21.1, "asymmetry": 0.79, "isotope": "33S", "quadrupole_coupling_size_MHz": 35.4, "highest_NQR_line_MHz": 19.5}}}, "structure": {"cell": {"a": 22.947, "b": 7.492, "c": 5.464, "beta": 102.39}, "sites": [["C", "2a", 0, 0, 0], ["C", "4c", 0.03, 0.2798, 0.8576], ["C", "4c", 0.0308, 0.0938, 0.8492], ["C", "4c", 0.0643, 0.3861, 0.7116], ["C", "4c", 0.1026, 0.638, 0.4914], ["C", "4c", 0.1306, 0.4523, 0.4716], ["C", "4c", 0.1861, 0.9331, 0.1247], ["C", "4c", 0.1948, 0.4417, 0.6174], ["C", "4c", 0.2016, 0.0182, 0.3562], ["C", "4c", 0.2106, 0.3582, 0.8498], ["C", "4c", 0.2301, 0.8536, 0.0221], ["C", "4c", 0.2391, 0.522, 0.5158], ["H", "2a", 0, 0.8554, 0], ["H", "4c", 0.0553, 0.0279, 0.7264], ["H", "4c", 0.0679, 0.6663, 0.3253], ["H", "4c", 0.1302, 0.4262, 0.2739], ["H", "4c", 0.1356, 0.7447, 0.5203], ["H", "4c", 0.1398, 0.9277, 0.0263], ["H", "4c", 0.1676, 0.0805, 0.4382], ["H", "4c", 0.177, 0.2925, 0.9299], ["H", "4c", 0.2188, 0.7857, 0.8431], ["H", "4c", 0.2273, 0.5874, 0.3348], ["N", "2a", 0, 0.3715, 0], ["N", "4c", 0.0941, 0.319, 0.5624], ["S", "4c", 0.0671, 0.6203, 0.757]], "relaxed_in": "r²SCAN+rVV10", "starting_structure": "a measured one from the Crystallography Open Database"}, "ground_state": {"method": "r²SCAN+rVV10", "program": "dft", "energy_above_hull_meV_per_atom": 204, "magnetic_order": "none"}, "notes_on_the_results": {"notes": ["By Löwdin's projections, N1's p orbital along the axis of Vzz holds 1.61 electrons, and the two across it 1.15 each on average; N2's p orbital along the axis of Vzz holds 1.56 electrons, and the two across it 1.16 each on average. These counts move charge from anions to cations, so they compare only between sites with like neighbours, and to about 0.03 electron. In our tests such counts followed large changes of a gradient, but not always those of about 10%."]}, "run_times": {"this_property": ["r²SCAN+rVV10 single point with electric field gradients (47 atoms, 96 k-points): 21 s on 16 vCPUs (AMD EPYC).", "r²SCAN+rVV10 single point (47 atoms, 96 k-points): 36 s on 16 vCPUs (AMD EPYC).", "Together these used 15 vCPU-minutes."]}}